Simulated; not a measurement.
{"formula": "Ca3Al5", "space_group": "Cmcm", "property": "electric field gradients and quadrupole couplings", "method": {"name": "r²SCAN", "program": "dft", "known_error": "In our tests on 74 crystals, 83 quadrupole couplings of various elements lay typically 10% from the measured ones, and within 25% four times in five, though small ones can be far off."}, "notes": ["The gradients are for atoms at rest. Vzz is the tensor's principal value of largest size. A coupling is the size of eQVzz/h, for the isotope's tabulated quadrupole moment Q (Stone, IAEA, INDC(NDS)-0833, 2021). A site's number counts its element's sites in the structure's order."], "caution": "Some of these results are doubtful; see the notes after them.", "values": {"sites": {"Ca1": {"Vzz_1e21_V_per_m2": 1.02, "asymmetry": 0.48, "isotope": "43Ca", "quadrupole_coupling_size_MHz": 1.01, "highest_NQR_line_MHz": 0.21}, "Ca2": {"Vzz_1e21_V_per_m2": 1.39, "asymmetry": 0.3, "isotope": "43Ca", "quadrupole_coupling_size_MHz": 1.37, "highest_NQR_line_MHz": 0.291}, "Al1": {"Vzz_1e21_V_per_m2": -0.57, "asymmetry": 0.57, "Vzz_axis": "along b", "isotope": "27Al", "quadrupole_coupling_size_MHz": 2.03, "highest_NQR_line_MHz": 0.576}, "Al2": {"Vzz_1e21_V_per_m2": 1.09, "asymmetry": 0.24, "Vzz_axis": "at 78° to its shortest bond (to Al)", "isotope": "27Al", "quadrupole_coupling_size_MHz": 3.88, "highest_NQR_line_MHz": 1.15}, "Al3": {"Vzz_1e21_V_per_m2": 1.02, "asymmetry": 0.4, "Vzz_axis": "towards a neighbouring Al", "isotope": "27Al", "quadrupole_coupling_size_MHz": 3.6, "highest_NQR_line_MHz": 1.05}}}, "structure": {"cell": {"a": 4.567, "b": 11.009, "c": 15.276}, "sites": [["Ca", "4c", 0, 0.1304, 0.25], ["Ca", "8f", 0, 0.4124, 0.1098], ["Al", "4c", 0, 0.8336, 0.25], ["Al", "8f", 0, 0.1142, 0.0349], ["Al", "8f", 0, 0.2907, 0.5975]], "relaxed_in": "r²SCAN", "starting_structure": "a guess, made by putting other elements into another crystal's structure, and relaxing or resizing it with learned potentials"}, "ground_state": {"method": "r²SCAN", "program": "dft", "energy_above_hull_meV_per_atom": 25, "magnetic_order": "none"}, "notes_on_the_results": {"notes": ["By Löwdin's projections, Al1's p orbital along the axis of Vzz holds 0.94 electrons, and the two across it 0.82 each on average; Al2's p orbital along the axis of Vzz holds 0.74 electrons, and the two across it 0.81 each on average; Al3's p orbital along the axis of Vzz holds 0.77 electrons, and the two across it 0.81 each on average. These counts move charge from anions to cations, so they compare only between sites with like neighbours, and to about 0.03 electron. In our tests an imbalance of under 0.2 electron followed the gradient poorly.", "At Ca1 and Ca2, a coarser mesh of k-points may change the gradient by up to a quarter, or by 0.04 × 10²¹ V/m² where it is small."]}, "run_times": {"this_property": ["r²SCAN single point with electric field gradients, 2 runs (16 atoms): 8 s (288 k-points) and 12 s (480 k-points) on 16 vCPUs (AMD EPYC).", "r²SCAN single point (16 atoms, 288 k-points): 12 s on 16 vCPUs (AMD EPYC).", "Together these used 8.5 vCPU-minutes."]}}